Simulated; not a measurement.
{"formula": "K2PuAs2O6", "space_group": "C2/m", "property": "effective masses", "method": {"name": "r²SCAN without spin–orbit coupling or phonons, as the bare bands' conductivity masses, averaged over each edge's carriers at 300 K", "program": "The DFT code and BoltzTraP2 26.3.1", "known_error": "We have no test on magnets or on bands as narrow as its electrons', whose masses depend strongly on the functional, and whose real carriers often hop as small polarons."}, "notes": ["A carrier's mass is the harmonic mean over directions.", "The distance to the next band is the least at one k-point, among the states within 0.1 eV of the edge.", "A density-of-states mass is that of one band with both spins which would hold as many carriers.", "The moments are held in their order, which a real crystal may have lost at 300 K. Another order, even of nearly the same energy, can halve or double a heavy mass.", "Values are capped at 50 mₑ. A heavier mass is only rough, and the interpolation's noise can make it far too light.", "In reality an actinide's 5f bands are much changed by spin–orbit coupling and by correlation, which are left out, so the figures for any edge that is made of them are only a rough guide.", "Coordinates of k are in the reciprocal axes of the conventional cell.", "The remaining notes are on the crystal's structure and ground state.", "A partly filled 5f shell has several states in r²SCAN, and a calculation can end in one that is up to 0.1 eV per atom above the lowest, with another gap and another ranking of the magnetic orders.", "r²SCAN puts the filled 5f levels of plutonium too high and the empty ones too low, so the real gap may be much wider than r²SCAN's, as it was by 1.5 to 2 eV in our tests of three dioxides.", "r²SCAN can choose the wrong magnetic order, or give one to a crystal that really has none."], "caution": "Some of these results are doubtful; see the notes after them.", "structure": {"cell": {"a": 10.208, "b": 5.937, "c": 6.942, "beta": 90.01}, "sites": [["K", "4i", 0.3334, 0, 0.8134], ["Pu", "2a", 0, 0, 0], ["As", "4i", 0.335, 0, 0.2954], ["O", "4i", 0.1841, 0, 0.1696], ["O", "8j", 0.0882, 0.2725, 0.8212]], "relaxed_in": "r²SCAN", "starting_structure": "a calculated one from the Alexandria database"}, "values": {"electron_mass_mₑ": 6.4, "electron_masses_by_direction_mₑ": {"at 6° from the normal to the bc plane": 3.1, "along b": 8.1, "at 6° from c": 40}, "electron_density_of_states_mass_mₑ": 4.5, "effective_density_of_conduction_states_at_300_K_per_cm3": 2.4e+20, "conduction_bottom_at": "zone-boundary point k = (1, 0, −0.5)", "distance_to_the_next_conduction_band_of_its_spin_eV": 0.15, "distance_to_the_conduction_bottom_of_the_other_spin_eV": 1.06, "hole_mass_mₑ": 2.8, "hole_masses_by_direction_mₑ": {"along b": 1.0, "at 4° from the normal to the bc plane": 17, "at 4° from c": "over 50"}, "hole_density_of_states_mass_mₑ": 7.2, "effective_density_of_valence_states_at_300_K_per_cm3": 4.9e+20, "valence_top_at": "zone-boundary point k = (1, 0, −0.5)", "distance_to_the_next_valence_band_of_its_spin_eV": 0.0, "distance_to_the_valence_top_of_the_other_spin_eV": 0.7}, "ground_state": {"method": "r²SCAN", "program": "dft", "energy_above_hull_meV_per_atom": 59, "magnetic_order": "ferromagnetic", "kind_of_order_is_decided_in_this_method": false}, "notes_on_the_results": {"notes": ["Holes, whose edge lies at the zone-boundary point k = (1, 0, −0.5): 1.01 mₑ along b, 17.0 at 4° from the normal to the bc plane and over 160 at 4° from c, with a harmonic mean of 2.85. Their density-of-states mass, that of one band with both spins which would hold as many carriers as all their valleys do, is 7.25 mₑ. At the edge's own wavevector, the next band of its spin lies 0.41 eV lower. Among the states within 0.1 eV of the edge, that vertical distance falls to zero. The other spin's edge lies about 0.70 eV lower.", "HSE06 puts the valence top at zone-boundary point k = (0.5, 0.5, −0.5), so the holes' masses may differ from these.", "The gap of these bands, 1.17 eV, is well under HSE06's, 2.84, so their edges may be other states than the real ones, or have other shapes.", "A check of the slopes at some points suggests that the interpolation makes the holes about 9% too heavy.", "The remaining notes are on the crystal's structure and ground state.", "The crystal's structure is within 0.1 Å of space group P-3m1.", "The ground state's moments on plutonium are the spins alone, without the orbital moments that spin–orbit coupling brings. The real moments on plutonium, and their order, may be quite different, or they may vanish.", "The magnetic order is undecided, since the lowest states are too close to rank with confidence.", "The gap depends on the order: in r²SCAN and on the same k-points, another state, with opposed spins and no net moment, has a gap that is 0.12 eV wider."]}, "run_times": {"this_property": ["r²SCAN single point with band energies, 5 runs (11 atoms, 180 k-points, spin-polarised): from 52 s to 88 s (both of those: bands at 320 k-points) on 16 vCPUs (Intel Xeon), summing to 5.5 min.", "BoltzTraP2, band interpolation and Boltzmann transport (11 atoms, 6 bands, 576 irreducible k-points): 9 s on 4 vCPUs (Intel Xeon).", "Together these used 89 vCPU-minutes."]}}